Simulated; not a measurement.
{"formula": "HgCdTe2", "space_group": "Cm", "property": "Pockels effect", "method": {"name": "r²SCAN perturbation theory for χ⁽²⁾, the Raman tensors and the Born charges, and r²SCAN+rVV10 finite displacements for the vibrations at Γ, in a clamped cell at 0 K and at low optical frequency", "program": "The DFT code, with our own scripts for combining those by Veithen, Gonze and Ghosez's formula", "known_error": "The error of these figures isn't known, since our tests against measurement counted no such run."}, "notes": ["If spin–orbit coupling, which this response leaves out, makes the real gap narrower than r²SCAN's is without it, the electrons' response is probably larger, and if it closes or inverts the gap these values don't hold.", "The remaining notes are on the crystal's structure and ground state.", "The ground state's two gaps alone don't show whether spin–orbit coupling has inverted the bands.", "With spin–orbit coupling a gap in r²SCAN+rVV10 is usually too narrow, unless the bands are inverted, so it needn't be nearer the real one than the gap without."], "caution": "Some of these results are doubtful; see the notes after them.", "structure": {"cell": {"a": 15.299, "b": 4.614, "c": 7.979, "beta": 100.05}, "sites": [["Hg", "2a", 0, 0, 0], ["Hg", "2a", 0.25, 0, 0.7497], ["Cd", "2a", 0.5001, 0, 0.4996], ["Cd", "2a", 0.7501, 0, 0.2491], ["Te", "2a", 0.1878, 0, 0.0629], ["Te", "2a", 0.4376, 0, 0.812], ["Te", "2a", 0.6872, 0, 0.5613], ["Te", "2a", 0.9374, 0, 0.3134]], "relaxed_in": "r²SCAN+rVV10", "starting_structure": "a calculated one from the Alexandria database"}, "values": {"largest_r_pm_per_V": null, "largest_n3r_pm_per_V": null, "largest_n3r_over_the_permittivity_along_the_field_pm_per_V": null}, "ground_state": {"method": "r²SCAN+rVV10", "program": "dft", "energy_above_hull_meV_per_atom": 5, "magnetic_order": "none"}, "notes_on_the_results": {"notes": ["This run failed a check, so its figures are only in these notes, as calculated, and aren't given as values. In r²SCAN+rVV10 the least direct gap is only 0.32 eV, under our limit of 0.7 eV, below which a response of third order depends strongly on the gap, and may not be converged.", "The electrons' response keeps r²SCAN's own gap, which is about 0.3 eV on its k-mesh, though a mesh can miss the band edges. The cell is clamped, as above its acoustic resonances, so the part that a piezoelectric strain adds is left out.", "r in pm/V, with its electrons' and its ions' parts in brackets, and x along a, y along b and z normal to both: r₁₁ = −13.8 (−12.1, −1.79), r₄₂ = +12.4 (+10.6, +1.82), r₂₃ = +11.5 (+10.3, +1.23), r₃₁ = +8.67 (+7.45, +1.22), r₅₃ = +8.00 (+7.42, +0.59), r₃₃ = −6.53 (−6.02, −0.51), and the other independent entries are smaller.", "The largest coefficient for any polarisation of the light and direction of the field is 15.8 pm/V, for light polarised at θ = 57° from z and φ = 72° from x, and a field at θ = 62° from z and φ = 73° from x. The clamped permittivity along that field is 16.6.", "Of that coefficient, taken as positive, the electrons give +13.6 pm/V and the ions +2.14. The ions' largest part comes from the vibration at 24 cm⁻¹ (+1.47 pm/V, with its kinetic energy 36% on Hg, 33% on Te and 31% on Cd).", "The electrons' refractive index n at low frequency is 3.251 for light polarised at θ = 1° from z and φ = 180° from x; 3.257 along a; 3.296 along b (x lies along a, and z is normal to a and b). A field E changes the refractive index n by −n³rE/2.", "The product n³r reaches 556 pm/V, for about the same light and field as r.", "The ratio of n³r to the clamped permittivity along the field reaches 33.8 pm/V, for about the same light and field as r.", "The remaining notes are on the crystal's structure and ground state.", "In r²SCAN+rVV10, a gap as narrow as this crystal's is often half the real one, or less."]}, "run_times": {"this_property": ["r²SCAN DFPT Raman tensors and χ⁽²⁾ with their ground state (8 atoms, 75 k-points, 486-point k-mesh for the density and further k-points of its own for the field's response): 99 min on 16 vCPUs (AMD EPYC).", "r²SCAN+rVV10 finite-difference Γ-point phonons with their ground state (8 atoms, 128 k-points): 3.8 min on 16 vCPUs (AMD EPYC).", "r²SCAN DFPT permittivity and Born charges with their ground state (8 atoms, 128 k-points, 507-point k-mesh for the density and further k-points of its own for the field's response): 1.9 min on 16 vCPUs (AMD EPYC).", "Together these used 28 vCPU-hours."]}}